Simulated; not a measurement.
{"formula": "CuAuGa", "space_group": "Ama2", "property": "electric field gradients and quadrupole couplings", "method": {"name": "r²SCAN", "program": "dft", "known_error": "These runs use's own PAW data, which differ from the ground state's."}, "notes": ["The gradients are for atoms at rest. Vzz is the tensor's principal value of largest size. A coupling is the size of eQVzz/h, for the isotope's tabulated quadrupole moment Q (Stone, IAEA, INDC(NDS)-0833, 2021).", "Spin–orbit coupling is left out, which can move the gradients at and beside Au. In our tests it moved some heavy elements' by next to nothing, and Bi's in Bi₂Se₃ by over half."], "caution": "Some of these results are doubtful; see the notes after them.", "structure": {"cell": {"a": 4.546, "b": 4.759, "c": 8.203}, "sites": [["Cu", "4b", 0.25, 0.1849, 0], ["Au", "4b", 0.25, 0.2034, 0.3286], ["Ga", "4b", 0.25, 0.1938, 0.6536]], "relaxed_in": "r²SCAN", "starting_structure": "a calculated one from the Alexandria database"}, "values": {"sites": {"Cu": {"Vzz_1e21_V_per_m2": -1.23, "asymmetry": 0.12, "isotope": "63Cu", "quadrupole_coupling_size_MHz": 6.55, "highest_NQR_line_MHz": 3.28}, "Au": {"Vzz_1e21_V_per_m2": -12.9, "asymmetry": 0.03, "Vzz_axis": "along c (along its bonds to Cu and Ga)", "isotope": "197Au", "quadrupole_coupling_size_MHz": 171, "highest_NQR_line_MHz": 85.4}, "Ga": {"Vzz_1e21_V_per_m2": -2.8, "asymmetry": 0.28, "isotope": "69Ga", "quadrupole_coupling_size_MHz": 11.6, "highest_NQR_line_MHz": 5.86}}}, "ground_state": {"method": "r²SCAN", "program": "dft", "energy_above_hull_meV_per_atom": 52, "magnetic_order": "none"}, "notes_on_the_results": {"notes": ["Among the atoms of Au, Vzz lies along 2 different directions.", "By Löwdin's projections in the DFT code, Au's d orbitals hold 9.64 electrons, and dxy + dx²−y² − (dxz + dyz)/2 − dz² is +0.02, with z along the axis of Vzz. These counts move charge from anions to cations, so they compare only between sites with like neighbours, and to about 0.03 electron. A positive imbalance makes Vzz more positive, but uneven p orbitals, which aren't counted, often outweigh it.", "The gradient at Au is less sure than the known error says. Those of linear gold(I) were 11 to 38% too small, and those of square-planar gold(III) up to 1.9 mm/s off, most of all where the measured one is near zero.", "At Cu and Ga, a coarser mesh of k-points may change the gradient by up to a quarter, or by 0.04 × 10²¹ V/m² where it is small."]}, "run_times": {"this_property": ["r²SCAN single point with electric field gradients (6 atoms, 4,400 k-points): 3.2 min on 4 vCPUs (Intel Xeon).", "r²SCAN single point with electric field gradients on a coarser k-mesh as a check (6 atoms, 2,048 k-points): 97 s on 4 vCPUs (Intel Xeon).", "r²SCAN single point (6 atoms, 1,024 k-points): 73 s on 4 vCPUs (Intel Xeon).", "Together these used 24 vCPU-minutes."]}}